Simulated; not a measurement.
{"formula": "Ba2CeTaO6", "space_group": "C2/m", "property": "Bader charges", "method": {"name": "r²SCAN+U (U = 1 eV on Ce), with Bader's analysis of the density", "program": "our DFT code", "known_error": "In our tests on over 100 crystals, our DFT code's and VASP's mean charges of an element differed by 0.01 e in the median, and by about 0.3 e at most, in perchlorates, where our DFT code's match a calculation with all the electrons."}, "notes": ["A Bader charge is not an oxidation state: in a salt it's usually smaller, and in an alloy it also counts how the atoms share the space.", "Our own script averages the atoms' charges, and gives any maximum of the density on a bond between two like atoms of a non-metal or metalloid to those atoms.", "The values leave out spin–orbit coupling.", "The remaining notes are on the crystal's structure and ground state.", "In our tests on UO₂, CeO₂ and CeF₃, the gap in r²SCAN+U was about 1 to 3 eV too narrow (against the measured gaps in Chen and Kaltsoyannis, J. Phys. Chem. C 126, 11426, 2022; Lukens et al., Chemical Science, 2023; and Itoh et al., Journal of Luminescence, 2009).", "r²SCAN+U can choose the wrong magnetic order, or give one to a crystal that really has none."], "caution": "The crystal's structure or ground state is in some doubt; see the notes after the results.", "structure": {"cell": {"a": 10.505, "b": 6.074, "c": 6.136, "beta": 125.27}, "sites": [["Ba", "4i", 0.2485, 0, 0.7434], ["Ce", "2a", 0, 0, 0], ["Ta", "2d", 0, 0.5, 0.5], ["O", "4i", 0.2719, 0, 0.2062], ["O", "8j", 0.0356, 0.2683, 0.3088]], "relaxed_in": "r²SCAN+U (U = 1 eV on Ce)", "starting_structure": "a calculated one from the Materials Project"}, "values": {"mean_charges_e": {"Ba": 1.58, "Ce": 2.08, "Ta": 3.0, "O": -1.37}, "mean_basin_volumes_Å3": {"Ba": 23.6, "Ce": 17.0, "Ta": 9.0, "O": 14.4}}, "ground_state": {"method": "r²SCAN+U", "program": "our DFT code", "energy_above_hull_meV_per_atom": 0, "magnetic_order": "ferromagnetic", "kind_of_order_is_decided_in_this_method": false}, "notes_on_the_results": {"notes": ["The remaining notes are on the crystal's structure and ground state.", "The magnetic order is undecided, since the lowest states are too close to rank with confidence."]}, "run_times": {"this_property": ["Our DFT code, r²SCAN+U single point with Bader charges (10 atoms, 6×6×6 k-mesh, spin-polarised): 19 s on 16 vCPUs (AMD EPYC)."]}}